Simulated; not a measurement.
{"formula": "BaMoOF4", "space_group": "Pbcm", "property": "magnetic ordering temperature, exchange couplings and magnons", "method": {"name": "r²SCAN+U (U = 2.7 eV on Mo) fit to collinear orders' energies, with a classical Monte Carlo", "program": "The DFT code and UppASD 6.0.2", "known_error": "On oxides and fluorides with a U it was mostly too low, and came within a quarter of the measured ordering temperature for 7 of 9 in our first test but only 1 of 11 in a second, where it gave 0.1 to 2 times the measured one, and it was far too high for a ferromagnetic iodide."}, "notes": ["These values belong to the calculated collinear order, which may well not be the real one, and another order would have others.", "The couplings are from the energies of collinear orders, with the relaxed crystal held. 14 runs were made, in cells of up to 56 atoms. The k-meshes have 12 to 24 points.", "The model leaves out anisotropy, which can hold a collinear order against a small gain.", "The Curie–Weiss temperature is much rougher than an ordering temperature, and can have the wrong sign where couplings compete.", "A coupling's neighbours are the number of such pairs that an atom of its first site has, on average.", "With the same couplings, quantum spins S would have mean-field and Curie–Weiss temperatures (S + 1)/S times as large as these classical ones.", "With a U the couplings and magnons may still be too strong. Classical spins order too low, which can hide that in the temperature.", "The remaining notes are on the crystal's structure and ground state.", "The gap in r²SCAN+U may be too narrow, but a U on Mo or W can also open a gap in a crystal that is really a metal.", "r²SCAN+U can choose the wrong magnetic order, or give one to a crystal that really has none."], "caution": "Some of these results are doubtful; see the notes after them.", "structure": {"cell": {"a": 5.198, "b": 14.048, "c": 5.72}, "sites": [["Ba", "4d", 0.2401, 0.0917, 0.25], ["Mo", "4d", 0.1889, 0.8246, 0.25], ["O", "4c", 0.9493, 0.25, 0], ["F", "4d", 0.1135, 0.4181, 0.25], ["F", "4d", 0.4817, 0.2509, 0.25], ["F", "8e", 0.3329, 0.5796, 0.5173]], "relaxed_in": "r²SCAN+U (U = 2.7 eV on Mo)", "starting_structure": "a guess, made by putting other elements into another crystal's structure, and relaxing or resizing it with learned potentials"}, "values": {"curie_temperature_K": null, "mean_field_temperature_K": 407, "curie_weiss_temperature_K": 405, "model_keeps_the_order": false, "magnon_bandwidth_meV": null, "mean_spins_with_what_they_induce_μB": {"Mo": 2.0}, "chief_couplings": [{"pair": "Mo–Mo", "distance_Å": 3.55, "neighbours": 2, "J_meV": 51.6}, {"pair": "Mo–Mo", "distance_Å": 5.2, "neighbours": 2, "J_meV": -0.04}, {"pair": "Mo–Mo", "distance_Å": 5.72, "neighbours": 2, "J_meV": 0.8}, {"pair": "Mo–Mo", "distance_Å": 6.03, "neighbours": 2, "J_meV": -0.03}, {"pair": "Mo–Mo", "distance_Å": 6.29, "neighbours": 4, "J_meV": -0.02}, {"pair": "Mo–Mo", "distance_Å": 7.29, "neighbours": 2, "J_meV": 0.01}]}, "ground_state": {"method": "r²SCAN+U", "program": "dft", "energy_above_hull_meV_per_atom": 0, "magnetic_order": "ferromagnetic", "kind_of_order_is_decided_in_this_method": false}, "notes_on_the_results": {"notes": ["They are fitted to E = −Σ J e·e over pairs of unit vectors, so a positive J favours parallel spins. There are 7 couplings, out to 7.3 Å, which take in those of longer bonds. Of the couplings, 1 is too small to tell from none, and taken as none. The fit misses the energies by 0.01 meV per spin, where those energies span 100 meV per spin.", "All of one atom's couplings add up to: Mo +105 meV.", "Cooled in UppASD, the model ends in a spiral or canted state, 0.23 meV per spin below this order. That gain is 0.4% of the cooled state's energy. In that state the Mo–Mo pairs at 5.20 Å that are parallel in this order have a mean cosine of −1.00, and the Mo–Mo pairs at 6.29 Å that are parallel in this order have a mean cosine of −1.00.", "In a classical Monte Carlo (UppASD) the cooled state orders at 26 K, against 407 K in mean field. Since that state isn't the collinear order that was calculated, only the mean-field figure, which is nearly the same for both, is given as a value. Its couplings of over a twentieth of the strongest join the spins only into chains. The Monte Carlo's figure then rests on what little holds the order together, and on the shape of the sample that was simulated, so it isn't given as a value. Whether and where the real crystal orders would also depend on quantum fluctuations and on the anisotropy, which is left out.", "The remaining notes are on the crystal's structure and ground state.", "The magnetic order is undecided, since the lowest states are too close to rank with confidence."]}, "run_times": {"this_property": ["r²SCAN+U single point, 3 runs (28 atoms, 24 k-points, spin-polarised): 39 to 63 s each on 4 vCPUs (AMD EPYC), summing to 2.4 min.", "r²SCAN+U single point, 11 runs (spin-polarised): from 13 s (28 atoms, 24 k-points) to 34 s (56 atoms, 12 k-points) on 16 vCPUs (AMD EPYC), summing to 4.3 min.", "UppASD, classical Heisenberg Monte Carlo temperature scan with the model's ground state (4 spins and 28 couplings per cell, supercells of some thousands of spins): 22 s on 16 vCPUs (Intel Xeon).", "Together these used 85 vCPU-minutes."]}}